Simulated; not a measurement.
{"formula": "La2CoMnO6", "space_group": "R-3", "property": "magnetic ordering temperature, exchange couplings and magnons", "method": {"name": "r²SCAN+U (U = 2.3 eV on Co and 1.7 eV on Mn) fit to collinear orders' energies, with a classical Monte Carlo", "program": "The DFT code and UppASD 6.0.2", "known_error": "On oxides and fluorides with a U it was mostly too low, and came within a quarter of the measured ordering temperature for 7 of 9 in our first test but only 1 of 11 in a second, where it gave 0.1 to 2 times the measured one, and it was far too high for a ferromagnetic iodide."}, "notes": ["The couplings are from the energies of collinear orders, with the relaxed crystal held. 15 runs were made, in cells of up to 20 atoms. The k-meshes have 36 to 80 points.", "The magnons are from linear spin-wave theory without anisotropy.", "The Curie–Weiss temperature is much rougher than an ordering temperature, and can have the wrong sign where couplings compete.", "A coupling's neighbours are the number of such pairs that an atom of its first site has, on average.", "With the same couplings, quantum spins S would have mean-field and Curie–Weiss temperatures (S + 1)/S times as large as these classical ones.", "With a U the couplings and magnons may still be too strong. Classical spins order too low, which can hide that in the temperature.", "The remaining notes are on the crystal's structure and ground state.", "In our tests on oxides, the gap in r²SCAN with a U missed measured ones by 0.5 eV on average, and was about as often too wide as too narrow.", "r²SCAN+U can choose the wrong magnetic order, or give one to a crystal that really has none."], "values": {"curie_temperature_K": 241, "mean_field_temperature_K": 355, "curie_weiss_temperature_K": 355, "model_keeps_the_order": true, "magnon_bandwidth_meV": 135, "spin_wave_stiffness_meV_Å2": 123, "exchange_stiffness_pJ_per_m": 2.5, "mean_spins_with_what_they_induce_μB": {"Co": 3.0, "Mn": 3.0}, "chief_couplings": [{"pair": "Co–Mn", "distance_Å": 3.89, "neighbours": 6, "J_meV": 16.8}, {"pair": "Mn–Mn", "distance_Å": 5.47, "neighbours": 6, "J_meV": -0.7}, {"pair": "Mn–Mn", "distance_Å": 5.54, "neighbours": 6, "J_meV": -0.7}, {"pair": "Co–Co", "distance_Å": 7.79, "neighbours": 6, "J_meV": -1.7}]}, "measured": ["Measured on La2CoMnO6 (double perovskite, P21/c): Curie temperature 230 K.", "Measured on La2MnCoO6 (P21/c): Curie temperature 225 K (roughly)."], "structure": {"cell": {"a": 5.541, "c": 13.311}, "sites": [["La", "6c", 0, 0, 0.2511], ["Co", "3a", 0, 0, 0], ["Mn", "3b", 0, 0, 0.5], ["O", "18f", 0.0142, 0.444, 0.2481]], "relaxed_in": "r²SCAN+U (U = 2.3 eV on Co and 1.7 eV on Mn)", "starting_structure": "a calculated one from the Open Quantum Materials Database"}, "ground_state": {"method": "r²SCAN+U", "program": "dft", "energy_above_hull_meV_per_atom": 0, "magnetic_order": "ferromagnetic"}, "notes_on_the_results": {"notes": ["They are fitted to E = −Σ J e·e over pairs of unit vectors, so a positive J favours parallel spins. There are 7 couplings, out to 7.8 Å, which take in those of longer bonds. Of the couplings, 3 are too small to tell from none, and taken as none. The fit has no separate term for one bond within that reach. The fit misses the energies by 0.59 meV per spin, where those energies span 100 meV per spin.", "All of one atom's couplings add up to: Co +91.0, Mn +92.8 meV.", "In the model this order is stable against every small turn, so no spiral, canting or other order lies lower."]}, "run_times": {"this_property": ["r²SCAN+U single point, 9 runs (20 atoms, spin-polarised): from 12 s (40 k-points) to 38 s (36 k-points) on 16 vCPUs, summing to 3.0 min.", "r²SCAN+U single point, 6 runs (spin-polarised): from 16 s (10 atoms, 80 k-points) to 58 s (20 atoms, 49 k-points) on 4 vCPUs (Intel Xeon), summing to 3.3 min.", "UppASD, classical Heisenberg Monte Carlo temperature scan with the model's ground state and spin waves (2 spins and 15 couplings per cell, supercells of some thousands of spins): 16 s on 16 vCPUs (Intel Xeon).", "Together these used 66 vCPU-minutes."]}}